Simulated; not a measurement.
{"formula": "La8RhAl2", "space_group": "Immm", "property": "orbital make-up of the electronic states", "method": {"name": "r²SCAN, with Löwdin's projections of the states", "program": "our DFT code", "known_error": "In our tests on 61 crystals, our DFT code and VASP agreed within 0.05 eV on a centre and 1 point on a share nine times in ten, but another choice of orbitals often changes a share by 10 to 60% of itself, and typically moves a centre by 0.1 eV, or by 0.3 for an early metal's d and 0.7 for a metal's p."}, "notes": ["Our DFT code projects the states on free atoms' orbitals, made orthogonal by Löwdin's method, and our own script averages over energy, so counts and shares are approximate.", "A shell's centre is the mean energy of the middle 80% of its filled states, over all its element's atoms, and its marks are the means around their 10% and 90% points. Its count includes its share of the bonds, so a formally empty shell has one too.", "Energies are from the Fermi level, and states are counted down to −12 eV, or −17 for La 5d and Al 3p. A shell may have gaps between its marks, so its centre is a mean and needn't be a level. Weight in a distant band can pull a mark far out, and the centre too.", "Densities of states are of both spins, and are converged to about 5%, except beside narrow peaks and in dips. Those at the Fermi level are averaged over about 0.1 eV, so beside a steep edge they take in its tail.", "The rest of the states lies in shells that aren't named, such as most elements' outer s, or in no orbital, as between the atoms. Most metals' empty p shells aren't projected on, so their neighbours' counts and shares take in part of that weight.", "The d shell of La is wide enough to take in part of the neighbours' states, so its weight in the filled states and at the Fermi level can be too high.", "The f shell of La is empty in the free atom, so its count is mixed in from other states, and its weight in the filled states and at the Fermi level depends much on the projection."], "values": {"filled_shells": {"La 5d": {"electrons_per_atom": 2.3, "centre_eV": -1.33, "lower_mark_eV": -3.6, "upper_mark_eV": -0.2}, "La 4f": {"electrons_per_atom": 0.1, "centre_eV": -1.07, "lower_mark_eV": -3.0, "upper_mark_eV": -0.1}, "Rh 4d": {"electrons_per_atom": 8.2, "centre_eV": -2.71, "lower_mark_eV": -3.1, "upper_mark_eV": -1.9}, "Al 3p": {"electrons_per_atom": 2.0, "centre_eV": -1.34, "lower_mark_eV": -2.1, "upper_mark_eV": -0.6}}, "states_at_the_fermi_level_per_eV_per_atom": 0.98, "mean_states_per_eV_per_atom_in_ranges_from_the_fermi_level": {"−1.5 to 0 eV": 1.04, "−0.3 to 0 eV": 0.95, "0 to 0.3 eV": 1.04, "0 to 1.5 eV": 1.35}, "shares_at_the_fermi_level_percent": {"La 5d": 74, "La 4f": 9, "Al 3p": 4, "Rh 4d": 3, "the rest": 10}, "states_at_the_fermi_level_per_eV_per_atom_of_its_element": {"La 5d": 0.99, "La 4f": 0.13, "Rh 4d": 0.35, "Al 3p": 0.21}}, "structure": {"cell": {"a": 5.547, "b": 7.119, "c": 16.703}, "sites": [["La", "4g", 0, 0.2702, 0], ["La", "4i", 0, 0, 0.2008], ["La", "8l", 0, 0.237, 0.3712], ["Rh", "2b", 0, 0.5, 0.5], ["Al", "4j", 0.5, 0, 0.3149]], "relaxed_in": "r²SCAN", "starting_structure": "a calculated one from the Alexandria database"}, "ground_state": {"method": "r²SCAN", "program": "our DFT code", "energy_above_hull_meV_per_atom": 50, "magnetic_order": "none"}, "notes_on_the_results": {"notes": ["Within 1.5 eV of the Fermi level the density of states, per eV and atom and averaged over about 0.1 eV, is highest (2.20) at the upper end of that range. Within 1.5 eV of the Fermi level it is lowest (0.85) at −1.45 eV."]}, "run_times": {"this_property": ["Our DFT code, r²SCAN single point with density of states (11 atoms, 7×7×7 k-mesh, 13×13×13 k-mesh for the density of states): 74 s on 16 vCPUs (AMD EPYC)."]}}